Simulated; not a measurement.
{"formula": "TlAg2AsSe4", "space_group": "I222", "property": "orbital make-up of the electronic states", "method": {"name": "r²SCAN+rVV10, with Löwdin's projections of the states", "program": "our DFT code", "known_error": "In our tests on 61 crystals, our DFT code and VASP agreed within 0.05 eV on a centre and 1 point on a share nine times in ten, but another choice of orbitals often changes a share by 10 to 60% of itself, and typically moves a centre by 0.1 eV, or by 0.3 for an early metal's d and 0.7 for a metal's p."}, "notes": ["Our DFT code projects the states on free atoms' orbitals, made orthogonal by Löwdin's method, and our own script averages over energy, so counts and shares are approximate.", "A shell's centre is the mean energy of the middle 80% of its filled states, over all its element's atoms, and its marks are the means around their 10% and 90% points. Its count includes its share of the bonds, so a formally empty shell has one too.", "Energies are from the Fermi level, and states are counted down to −12 eV, or −17 for Tl 6s, Tl 6p, As 4s, As 4p and Se 4p. A shell may have gaps between its marks, so its centre is a mean and needn't be a level. Weight in a distant band can pull a mark far out, and the centre too.", "Densities of states are of both spins, and are converged to about 5%, except beside narrow peaks and in dips. Those at the Fermi level are averaged over about 0.1 eV, so beside a steep edge they take in its tail.", "The rest of the states lies in shells that aren't named, such as most elements' outer s, or in no orbital, as between the atoms. Most metals' empty p shells aren't projected on, so their neighbours' counts and shares take in part of that weight.", "These states are calculated without spin–orbit coupling, which would split Se 4p and Tl 6p.", "The remaining notes are on the crystal's structure and ground state.", "r²SCAN+rVV10 puts Cu's and Ag's filled d levels too high, so such a compound's gap is typically 0.6 to 1.1 eV too narrow, and can close."], "structure": {"cell": {"a": 7.057, "b": 7.158, "c": 8.173}, "sites": [["Tl", "2a", 0, 0, 0], ["Ag", "4j", 0, 0.5, 0.1878], ["As", "2c", 0, 0, 0.5], ["Se", "8k", 0.1938, 0.1967, 0.3438]], "relaxed_in": "r²SCAN+rVV10", "starting_structure": "a calculated one from the Alexandria database"}, "values": {"filled_shells": {"Tl 6s": {"electrons_per_atom": 1.9, "centre_eV": -5.2, "lower_mark_eV": -6.8, "upper_mark_eV": -1.8}, "Tl 6p": {"electrons_per_atom": 1.0, "centre_eV": null, "lower_mark_eV": null, "upper_mark_eV": -2.1}, "Ag 4d": {"electrons_per_atom": 9.8, "centre_eV": -4.35, "lower_mark_eV": -5.4, "upper_mark_eV": -2.9}, "As 4s": {"electrons_per_atom": 1.5, "centre_eV": -13.54, "lower_mark_eV": -16.3, "upper_mark_eV": -9.7}, "As 4p": {"electrons_per_atom": 2.9, "centre_eV": null, "lower_mark_eV": null, "upper_mark_eV": -3.7}, "Se 4p": {"electrons_per_atom": 4.5, "centre_eV": -3.58, "lower_mark_eV": -6.6, "upper_mark_eV": -1.5}}, "states_at_the_fermi_level_per_eV_per_atom": 0.023, "mean_states_per_eV_per_atom_in_ranges_from_the_fermi_level": {"−1.5 to 0 eV": 0.21, "−0.3 to 0 eV": 0.018, "0 to 0.3 eV": 0.13, "0 to 1.5 eV": 0.17}, "shares_at_the_fermi_level_percent": {"Se 4p": 62, "As 4s": 17, "Tl 6p": 7, "Ag 4d": 5, "As 4p": 1, "the rest": 8}, "states_at_the_fermi_level_per_eV_per_atom_of_its_element": {"Tl 6s": 0.0, "Tl 6p": 0.012, "Ag 4d": 0.005, "As 4s": 0.032, "As 4p": 0.001, "Se 4p": 0.029}}, "ground_state": {"method": "r²SCAN+rVV10", "program": "our DFT code", "energy_above_hull_meV_per_atom": 23, "magnetic_order": "none"}, "notes_on_the_results": {"notes": ["Part of Tl 6p lies far down, among the s bands, which pull its lower mark down to −14.5 eV, and can pull its centre too, which comes out at −5.19 eV, so neither is given as a value.", "Part of As 4p lies far down, among the s bands, which pull its lower mark down to −14.1 eV, and can pull its centre too, which comes out at −7.02 eV, so neither is given as a value.", "Within 1.5 eV of the Fermi level the density of states, per eV and atom and averaged over about 0.1 eV, is highest (0.67) at +0.45 eV. It stays above half of that from +0.28 to +0.62 eV. Unaveraged, it is under 0.002, as in a gap or a very light band, from about +0.72 to +1.38 eV."]}, "run_times": {"this_property": ["Our DFT code, r²SCAN+rVV10 single point with density of states (8 atoms, 7×7×7 k-mesh, 13×13×13 k-mesh for the density of states): 1.7 min on 16 vCPUs (Intel Xeon)."]}}